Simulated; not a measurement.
{"material": "rutile TiO₂ with 1 Be for Ti and 2 Ta for Ti in 8 formula units, in the lowest arrangement found, stress-free", "wanted": "its permittivity, soft modes and gap, as a capacitor's dielectric", "series": ["rutile TiO₂ with 1 Be for Ti in 8 formula units, made neutral, in the lowest arrangement found, stress-free: what makes it neutral changes", "rutile TiO₂ with 1 M for Ti and 2 Ta for Ti in 8 formula units, in the lowest arrangement found, stress-free: M changes", "rutile TiO₂ with 1 Be for Ti and 2 M for Ti in 8 formula units, in the lowest arrangement found, stress-free: M changes", "rutile TiO₂ with n times 1 Be for Ti and 2 Ta for Ti, in the lowest arrangement found, stress-free: the share changes"], "method": "Plane-wave PAW DFT in VASP 6.6.1 (a patched build, r10), at 0 K and without spin, in a neutral periodic cell, Ti₅BeTa₂O₁₆. It has a cutoff of 600 eV, mostly the GW potentials, a correction for Pulay stress, and 16 k-points, moved a quarter of a step off Γ. The learned potential PET-MAD relaxed all 12 distinct arrangements of the added and missing atoms. It then searched for distortions from 202 shaken starts, and PBEsol relaxed its lowest 3 minima and went on from the lowest. The arrangements had two searches, of which the second and longer favoured symmetric ones, and replaced the first only if PBEsol put it 3 meV per formula unit lower. As the cell repeats, its added Ta and Be atoms form an endless network of sites under 4.7 Å apart. Each functional relaxed the atoms and the lattice itself, and went on downhill wherever a vibration at Γ was unstable, alone or with a strain, whose stiffness was taken from the learned potential. So only distortions with this cell's period were tried. Force constants are by central differences: along all 69 directions in PBEsol, and along the soft and polar ones (14 in r²SCAN+rVV10 and 14 in the LDA) in the others, with PBEsol's between the rest. Optical permittivities and Born charges are by perturbation theory, which VASP doesn't have for meta-GGAs. So each permittivity that is labelled r²SCAN+rVV10 has that functional's structure and forces, but PBEsol's optical part and Born charges on that structure. For fields of 1 MV/cm, the atoms are relaxed at fixed strain under the field's forces on their zero-field Born charges, with the symmetry that the field leaves. Gaps are on a finer mesh through Γ. A hybrid's is for the r²SCAN+rVV10 structure, as PBEsol's gap there plus the hybrid's change from it on a coarse mesh. The dielectric-dependent hybrid is PBE0 with its share of exact exchange set to 1 over PBEsol's mean optical permittivity there.", "definitions": "Permittivities are relative and at fixed strain, for one domain with classical ions at 0 K, and have no part from moving walls, hopping defects or carriers. a, b and c are the conventional axes of the ideal rutile structure, as this cell deforms them. Where it shears them, values along a, b and c are along the three perpendicular directions that lie nearest to them. A mean is a third of the trace. A numerical range is for every force constant being 0.1 eV/Å² stiffer or softer, and a permittivity is given as over a value where a direction that carries a dipole is too flat to resolve. The permittivity between two fields is the change in electric displacement over the change in field, each applied to the relaxed cell. An axis's soft mode is the lowest transverse vibration that gives at least a tenth of the ions' permittivity along it, or else the one that gives most. Where several give about a tenth, a slight change in the forces can change which that is. A negative frequency is an imaginary one. A polar distortion is one that allows a polarisation which the ions on their ideal sites wouldn't, and may be only a dopant's off-centring. Shifts are from the nearest ideal sites, less the anions' mean shift. Their polarisation has no part from the electrons, and includes that of the atoms that move around a dopant or vacancy, which isn't ferroelectricity. Space groups hold within 0.012 Å, and coordinations are Hoppe's effective ones. A cell's framework is the bonds of the cations on Ti's sites, up to 1.3 times each one's mean length. The cell counts as its phase while it keeps most of the ideal framework's bonds, gains few others, and keeps roughly its shape, so it may be tilted, distorted, or rebuilt around a dopant.", "known_errors": ["Against measurements, where the first method is judged by marks that were set beforehand. In these checks alone, a cell with any polar distortion counts as having a 1/ε of 0, since none of the measured crystals is ferroelectric.", "1/ε of rutile, anatase, SnO₂ and GeO₂ at room temperature, in r²SCAN+rVV10, PBEsol and the LDA: 7 values are off by a mean 27%, 31% and 21%, or with signs −23%, −31% and −19% (mark 20%). That misses.", "1/ε of rutile, titanates and BaZrO₃ under 50 K, in r²SCAN+rVV10, PBEsol and the LDA: 6 values are off by a mean 32%, 49% and 31%, or with signs −27%, −49% and −2.7% (mark 20%). That misses.", "1/ε between undoped oxides or their axes, in r²SCAN+rVV10, PBEsol and the LDA: 20 changes are off by 23%, 24% and 26% of their mean size (mark 50%); the sign is right in 20, 20 and 20 of 20 (mark 80%). That passes. Scored again afterwards, with each polar cell's own permittivity: 20 changes are off by 24%, 26% and 26% of their mean size; the sign is right in 20, 19 and 20 of 20.", "1/ε with doping or alloying, in rutile, perovskites and MgO, where Al in rutile has only a sign, in r²SCAN+rVV10, PBEsol and the LDA: 7 changes are off by 132%, 122% and 136% of their mean size (mark 50%); the sign is right in 8, 5 and 7 of 10 (mark 80%). That misses. Scored again afterwards, with each polar cell's own permittivity: 7 changes are off by 62%, 72% and 63% of their mean size; the sign is right in 8, 6 and 7 of 10.", "SrTiO₃'s permittivity between ±1 MV/cm at room temperature, from a fit that is probably extrapolated, and which of two directions in rutile a field lowers more, in r²SCAN+rVV10, PBEsol and the LDA: 1 value is off by 39%, 54% and 17%, or with signs 39%, 54% and 17% (mark 30%); the sign is right in 1, 1 and 1 of 1 (mark 100%). That misses.", "Undoped oxides' soft modes at room temperature, in r²SCAN+rVV10, PBEsol and the LDA: 11 values are off by a mean 17%, 27% and 15%, or with signs −14%, −27% and −9% (mark 15%). That misses.", "Undoped oxides' lattice constants at room temperature, in r²SCAN+rVV10, PBEsol and the LDA: 12 values are off by a mean 0.2%, 0.3% and 1.2%, or with signs −0.2%, −0.3% and −1.2% (mark 0.5%). That passes.", "Undoped oxides' optical permittivity, which for the first method is PBEsol's on its structure, in r²SCAN+rVV10, PBEsol and the LDA: 7 values are off by a mean 15%, 16% and 15%, or with signs 15%, 16% and 15% (mark 10%). That misses.", "Undoped oxides' gaps, mostly optical ones, in HSE06, the dielectric-dependent hybrid, r²SCAN+rVV10, PBEsol and the LDA: 18 values are off by a mean 8%, 6%, 29%, 42% and 40%, or with signs −2.6%, 3.0%, −29%, −42% and −40% (mark 10%); 11 changes are off by 38%, 20%, 38%, 48% and 43% of their mean size (mark 50%); the sign is right in 10, 11, 10, 9 and 10 of 11 (mark 80%). That passes.", "Undoped rutile TiO₂ is much too soft here. Its permittivity in r²SCAN+rVV10 is about 270 along a and 440 along c, against a measured 90 and 167 at room temperature, and 115 and 251 at 4 K (Samara and Peercy). So it probably turns polar too readily with strain or dopants. In PBEsol even the stress-free crystal distorts, by its vibration at (½, ½, ¼), which the real one doesn't.", "A ferroelectric cell's permittivity is that of one frozen domain. So a dopant or strain that makes it more polar can lower it here, and yet raise it at room temperature, by bringing the Curie point nearer. No such permittivity has a check against measurements.", "A finer k-mesh moved a soft mode's force constant by up to 0.1 eV/Å² in rutile, anatase and SrTiO₃, which is about 3% of a permittivity of 100, and 30% of one of 1,000. Equivalent axes can differ by as much. Four cases were repeated whole on finer meshes, which moved their gaps by under 1%.", "In the first 63 repeats in Quantum ESPRESSO, with other potentials, PBEsol's 1/ε differed by a median 3%. Soft crystals differed more: KTaO₃'s permittivity was about 330 here and 2,500 there, and BaO's 109 and 75.", "A doped cell is one arrangement, and not an average over them. So the arrangement, and the cell's shape, can decide the sign of a change, and of a trend with the share.", "The learned potential slightly favours polar forms. Of the first 135 cells that were searched again from another seed, two ended lower, by 1 and 4 meV per formula unit. "], "doubts": ["Some of these results are doubtful; see the notes after them."], "static_permittivity_along_a_b_c": {"r²SCAN+rVV10": [98.8, 56.9, 54.5], "PBEsol": [101, 53.3, 59.0], "LDA": [97.1, 58.3, 51.6]}, "mean_static_permittivity": {"r²SCAN+rVV10": 70.1, "PBEsol": 71.3, "LDA": 69.0}, "principal_static_permittivities": {"r²SCAN+rVV10": [53.1, 54.5, 103], "PBEsol": [51.9, 59.0, 103], "LDA": [51.6, 51.7, 104]}, "optical_permittivity_along_a_b_c": {"PBEsol on the r²SCAN+rVV10 structure": [6.23, 5.98, 6.79], "PBEsol": [6.18, 5.92, 6.75], "LDA": [6.28, 6.03, 6.83]}, "along a (the most polarisable axis in PBEsol)": {"static_permittivity's_numerical_range": {"r²SCAN+rVV10": [94.8, 103], "PBEsol": [96.9, 107], "LDA": [93.0, 102]}, "permittivity_between_fields_of_±1_MV_per_cm": {"r²SCAN+rVV10": 144, "PBEsol": 113, "LDA": 112}, "polarisation_gained_in_each_field_uC_per_cm2": {"r²SCAN+rVV10": [7.52, 17.71], "PBEsol": [7.52, 12.37], "LDA": [7.33, 12.29]}, "energy_stored_in_each_field_J_per_cm3": {"r²SCAN+rVV10": [3.59, 11.61], "PBEsol": [3.55, 6.97], "LDA": [3.49, 7.07]}}, "soft_mode_along_a_b_c_per_cm": {"r²SCAN+rVV10": [112, 92, 206], "PBEsol": [93, 129, 132], "LDA": [112, 86, 206]}, "its_share_of_the_ions'_permittivity": {"r²SCAN+rVV10": [0.67, 0.1, 0.2], "PBEsol": [0.24, 0.15, 0.11], "LDA": [0.7, 0.17, 0.16]}, "the_cell's_lowest_and_highest_optical_vibration_per_cm": {"PBEsol": [48, 883]}, "gap_eV": {"r²SCAN+rVV10": 2.76, "PBEsol": 2.4, "LDA": 2.37, "HSE06": 4.01, "dielectric-dependent hybrid": 3.87}, "dielectric-dependent_hybrid's_share_of_exact_exchange": 0.158, "space_group": {"r²SCAN+rVV10": "Cm, with a polar distortion", "PBEsol": "Cm, with a polar distortion", "LDA": "Cm, with a polar distortion"}, "a_b_c_A": {"r²SCAN+rVV10": [4.724, 4.607, 2.941], "PBEsol": [4.739, 4.618, 2.935], "LDA": [4.697, 4.574, 2.914]}, "angles_deg": {"r²SCAN+rVV10": [90.0, 90.0, 89.9], "PBEsol": [90.0, 90.0, 89.9], "LDA": [90.0, 90.0, 90.0]}, "volume_per_formula_unit_A3": {"r²SCAN+rVV10": 32.01, "PBEsol": 32.12, "LDA": 31.3}, "mean_polar_shift_of_Ti_along_a_b_c_A": {"r²SCAN+rVV10": [0.013, -0.029, 0.0], "PBEsol": [0.028, -0.026, 0.0], "LDA": [0.014, -0.035, 0.0]}, "polarisation_of_the_ions'_shifts_by_formal_charges_uC_per_cm2": {"r²SCAN+rVV10": 21.2, "PBEsol": 19.8, "LDA": 22.1}, "what_explains_them_in_r²SCAN+rVV10": {"by_element": {"Ta": {"mean_bond_A": 1.973, "shortest_bond_A": 1.886, "coordination": 5.7, "largest_shift_A": 0.17, "mean_PBEsol_born_charge_along_a_b_c_e": [8.04, 7.47, 7.07]}, "Ti": {"mean_bond_A": 1.942, "shortest_bond_A": 1.808, "coordination": 5.6, "largest_shift_A": 0.16, "mean_PBEsol_born_charge_along_a_b_c_e": [5.64, 5.26, 6.79]}, "Be": {"mean_bond_A": 1.635, "shortest_bond_A": 1.584, "coordination": 3.8, "largest_shift_A": 1.57, "mean_PBEsol_born_charge_along_a_b_c_e": [1.83, 2.37, 2.63]}, "O": {"largest_shift_A": 0.28, "mean_PBEsol_born_charge_along_a_b_c_e": [-2.88, -2.73, -3.17]}}, "framework's_bonds": {"ideal": 48, "lost": 3, "new": 1}, "valence_edge": {"over_the_mean_potential_at_the_oxygen_cores_eV": 122.51, "elements'_shares": {"O": 0.97}}, "conduction_edge": {"over_the_mean_potential_at_the_oxygen_cores_eV": 125.27, "elements'_shares": {"Ti": 0.89, "O": 0.08}}}, "changes": {"from": "rutile TiO₂, stress-free", "1000 over the mean static permittivity": {"r²SCAN+rVV10": 11.2, "PBEsol": 11.9, "LDA": 10.4, "methods_agree_on_the_sign": "yes"}, "the permittivity between fields of ±1 MV/cm along the most polarisable axis": {"r²SCAN+rVV10": -160.0, "PBEsol": -302.0, "LDA": -160.0, "methods_agree_on_the_sign": "yes"}, "the gap, in eV": {"r²SCAN+rVV10": 0.55, "PBEsol": 0.53, "LDA": 0.53, "HSE06": 0.61, "dielectric-dependent hybrid": 0.87, "methods_agree_on_the_sign": "yes"}}, "r²SCAN+rVV10_structure": {"cell_A": [[4.728, 4.611, 0.0], [4.72, -4.603, 0.0], [-4.724, -0.004, -5.882]], "fractional_positions": {"Ta": "0.3902 0.8983 0.7761; 0.8641 0.3723 0.7239", "Ti": "0.1480 0.6315 0.2500; 0.2414 0.2703 0.5036; 0.9879 0.0167 0.9964; 0.7607 0.7420 0.4860; 0.5247 0.5060 0.0140", "Be": "0.4352 0.0034 0.2500", "O": "0.3941 0.1871 0.7575; 0.3759 0.5773 0.7485; 0.0622 0.7702 0.4988; 0.4511 0.7436 0.5009; 0.1176 0.3280 0.2500; 0.1770 0.9381 0.2500; 0.2002 0.4928 0.9991; 0.8774 0.0788 0.7515; 0.8866 0.6797 0.7425; 0.5469 0.2450 0.4914; 0.9767 0.2446 0.5159; 0.6550 0.4481 0.2500; 0.3055 0.0036 0.0086; 0.7108 0.9787 0.9841; 0.5974 0.8224 0.2500; 0.8134 0.5215 0.0012"}}, "notes_on_the_results": {"doubts": ["The rutile cell is partly rebuilt, since its framework has 1 bond that the ideal phase lacks.", "In r²SCAN+rVV10 a field of 1 MV/cm polarises it over 50% more than its static permittivity would, so it's probably driven into or near another form, and may not come back.", "In r²SCAN+rVV10, PBEsol and the LDA the cell is polar, so its permittivity may be a frozen ferroelectric's, and far from that at room temperature."]}, "run_times": ["a search with the learned potential PET-MAD, 3 runs (24 atoms): 122 to 126 s each on 16 vCPUs (AMD EPYC, Intel Xeon).", "a search with the learned potential PET-MAD, 3 runs (24 atoms): 143 to 170 s each on 32 vCPUs (AMD EPYC).", "PBEsol relaxation in VASP, 19 runs (24 atoms): 45 to 587 s each on 16 vCPUs (AMD EPYC, Intel Xeon).", "PBEsol forces on displaced atoms in VASP, 13 runs (24 atoms): 585 to 1,479 s each on 16 vCPUs (AMD EPYC, Intel Xeon).", "r²SCAN+rVV10 relaxation in VASP, 3 runs (24 atoms): 474 to 1,110 s each on 16 vCPUs (AMD EPYC, Intel Xeon).", "PBEsol permittivity and Born charges by perturbation theory in VASP, 3 runs (24 atoms): 473 to 952 s each on 16 vCPUs (AMD EPYC, Intel Xeon).", "r²SCAN+rVV10 forces on displaced atoms in VASP, 10 runs (24 atoms): 395 to 1,151 s each on 16 vCPUs (AMD EPYC, Intel Xeon).", "r²SCAN+rVV10 relaxation under constant forces in VASP, 5 runs (24 atoms): 696 to 1,680 s each on 16 vCPUs (AMD EPYC).", "r²SCAN+rVV10 levels on a fine mesh in VASP (24 atoms): 627 s on 16 vCPUs (AMD EPYC).", "PBEsol relaxation under constant forces in VASP, 2 runs (24 atoms): 440 to 580 s each on 16 vCPUs (AMD EPYC).", "PBEsol levels on a fine mesh in VASP, 4 runs (24 atoms): 273 to 411 s each on 16 vCPUs (AMD EPYC, Intel Xeon).", "LDA relaxation in VASP, 3 runs (24 atoms): 64 to 336 s each on 16 vCPUs (AMD EPYC, Intel Xeon).", "LDA forces on displaced atoms in VASP, 11 runs (24 atoms): 85 to 739 s each on 16 vCPUs (AMD EPYC, Intel Xeon).", "LDA permittivity and Born charges by perturbation theory in VASP (24 atoms): 1,105 s on 16 vCPUs (AMD EPYC).", "LDA relaxation under constant forces in VASP, 2 runs (24 atoms): 203 to 556 s each on 16 vCPUs (AMD EPYC, Intel Xeon).", "LDA levels on a fine mesh in VASP (24 atoms): 395 s on 16 vCPUs (AMD EPYC).", "HSE06 single point in VASP, 3 runs (24 atoms): 1,204 to 1,294 s each on 32 vCPUs (AMD EPYC).", "dielectric-dependent hybrid single point in VASP (24 atoms): 880 s on 32 vCPUs (AMD EPYC)."]}